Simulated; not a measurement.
{"property": "capture of carriers at a defect's level", "host": "β-Si₃N₄", "formula": "Si3N4", "space_group": "P6_3/m", "defect": "Hf on a site of Si next to P on a site of Si", "symbol": "Hf_Si–P_Si", "level": "(-2/-3)", "method": "Every value is calculated by DFT, and not measured, in our plane-wave PAW DFT code. Each is under its method's name: the screened hybrid HSE06; DD-r²SCAN, which is r²SCAN with a share of 1/ε∞ = 0.248 of unscreened exact exchange; the middle-range hybrid HISS; or plain r²SCAN, whose gap is too narrow. The cell has 168 sites, on r²SCAN's lattice, with one mean-value k-point and smooth cutoffs centred on 480 eV (HSE06 and HISS) and 510 eV (DD-r²SCAN and r²SCAN). Each charge's start came from a search of many sites, shapes and spins in r²SCAN and HSE06, on an earlier build. HSE06 relaxed those starts. To find two states that a downhill path joins, one charge's structure is then given the other charge and relaxed. Each method relaxed both states at those spins, and followed each along the line through the minima, with closed shells kept unpolarised. Lower electronic states were searched for at both minima's structures, and not at the other points. The points take a looser SCF tolerance than the default, which moved a test's energy by under 0.2 meV. Where the carrier leaves its orbital on the defect, the difference of the two curves is extended as a straight line. Levels have Kumagai and Oba's correction (Phys. Rev. B 89, 195205), and count from that method's own band edges. The ions beyond the cell are added, as a second vibration that a point charge displaces, to the relaxation energies, Huang–Rhys factors, light, barriers and cross-sections. Cross-sections follow Alkauskas, Yan and Van de Walle (Phys. Rev. B 90, 075202), on each method's anharmonic curves. All take HSE06's electron–phonon coupling with the bands within 26 meV of the edge, uncorrected for the cell's charge, and a point charge's Sommerfeld factor at HSE06's harmonic mean mass. That analysis is by our own code. There is no spin–orbit coupling, dispersion term, vibrational entropy or narrowing of the gap by vibrations.", "lab_check": {"result": "This kind missed most of the marks that were set before it was compared with measurements. Only its levels passed. The figures are HSE06's, mostly for Si, Ge and GaN, and no gate oxide or silicon nitride was checked.", "levels": "Passed in HSE06 and DD-r²SCAN, and missed in the other two. 55 of 57 were found, and missed by 0.13 eV on average (10% of the gap), and by up to 0.67. DD-r²SCAN's missed by 0.13, HISS's by 0.18 and r²SCAN's by 0.28. Differences within a host missed by 0.14 eV, which is 90% of their mean size, though those over 0.2 eV had the right sign in 93% of pairs. The only three in oxides (Ga₂O₃ and ZnO) were all about 0.4 eV too shallow (34 to 71% of their depth). HSE06's gaps of GaN and AlN are 8% too narrow, and the other hybrids' 5 to 16% too wide. Oxides' gaps may be further off.", "relaxation_energies": "Missed. 20 were too large by 0.17 eV on average (53% of the measured mean), as an offset and not a factor, and the other hybrids' were larger still. In GaN about 0.07 eV of that comes from how the measured ones are defined. Changes within a host were good to 28%, and those over 0.1 eV had the right sign in 96% of pairs. Ten phonon energies were 37% too low, largely as they leave out the ions beyond the cell.", "light": "Missed. All 16 energies were too low, by 0.45 eV on average (17%; DD-r²SCAN's missed by 12% and HISS's by 11%) and by up to 1.3 in ZnO, though changes over 0.2 eV within a host all had the right sign. Ten widths in GaN were within 11% on average, but their order was unreliable.", "cross_sections": "Missed badly. 30 of 44 got a value. The 16 that release under three times their relaxation energy were off by a median factor of 10, and by up to 10⁵. The other 14 were off by a median factor of about 6,000, and by up to 10¹⁰ or more, nearly all too low, as were all 7 at attractive centres.", "barriers": "Missed. The cross-sections' own had a value for only 11, which missed by 0.02 eV on average, or as much as their size. Of the 16 classical barriers on the curves, 8 were under 0.1 eV, and the rest were 0.12 to 2.3 eV. So a high barrier or a small cross-section here doesn't show that the real capture is slow."}, "known_error": "A random sample, of 69 levels of 25 defects, was repeated in HSE06 in a cell about twice as large, at one k-point. In gaps over 2 eV the levels moved by 0.3% of the gap on average, the relaxation energies by 1.5% of their mean and the barriers by 5% of theirs. In narrower gaps those were 1.3%, 7% and 27%, the last mostly in a few cases. Cross-sections typically moved under twofold, but at worst by over 10⁵ (in Ge). By the later, fuller set of those repeats, about one in nine distances between the minima, and one in seven Huang–Rhys factors, moved by 10% or more. Searching 26 crossings in all coordinates changed their barriers by about 20% of their mean, and lowered 5 by over 0.1 eV. In a small cell, VASP's HSE06 repeated 172 sums of the two relaxation energies to 0.3% of their mean in the wider gaps, and to 0.5% in the narrower. In one more it ended in another electronic state, and was 55% higher. A barrier that rests on an extended curve is rough. Searching 61 defects again, with three times the random moves, found a lower state at 7 of their 183 stable charges (4%).", "definitions": "Q is the mass-weighted distance along the straight line from the higher charge's minimum (x = 0) to the lower's (x = 1). A charge's relaxation energy is its energy at the other's structure above its own minimum. Its phonon energy is from the cell's curvature along Q about that minimum, and its Huang–Rhys factor counts the phonons in its relaxation. A barrier on the curves is the least classical energy at which the two states meet, with the carrier at its band's edge. Tunnelling or a crossing off the line can make a real activation energy far lower, and a repulsive centre's field adds to it. Marcus's is (released − λ)²/4λ, for the mean relaxation energy λ, where the two are within twofold. A capture is inverted if it releases more than the final charge's relaxation energy. Light's energies are vertical ones, between the level and that band's edge. They're given where they lie in the gap and both charges keep the carrier on the defect, and don't show that it glows. A width is at half height, for a Gaussian. It takes one vibration along the line for all those in the cell, and so is narrower than they would give wherever soft and stiff ones both take part. A cross-section is for direct capture by many phonons alone, into one final structure, and is the coefficient over √(3kT/m), with the density-of-states mass. It leaves out capture through excited or hydrogen-like states, other vibrations, Auger capture and light, so a real one can be far larger. The carrier is taken to be in its band, though many oxides trap holes by themselves. A host's atom between the sites, with an empty site beside it, has sometimes just swung aside by about 1 Å, with its bonds whole. A small v is a vacancy.", "notes_with_values_in_HSE06_unless_they_name_another_method": ["Some of these results are doubtful; see the notes after them."], "band_gap_eV": {"HSE06": 5.77, "DD-r²SCAN": 6.95, "HISS": 6.62, "r²SCAN": 4.99}, "level_above_valence_band_eV": {"HSE06": 5.17, "DD-r²SCAN": 5.87, "HISS": 5.85, "r²SCAN": 4.57}, "distance_between_the_minima_u½Å": {"HSE06": 2.11, "DD-r²SCAN": 2.05, "HISS": 2.08, "r²SCAN": 2.11}, "longest_move_of_an_atom_Å": {"HSE06": 0.23, "DD-r²SCAN": 0.23, "HISS": 0.24, "r²SCAN": 0.25}, "part_of_each_relaxation_energy_from_ions_beyond_the_cell_eV": 0.21, "states": [{"charge": -2, "net_spin_μB": 1, "structure_in_HSE06": "One P lies between the sites, with 3 N at 1.63 to 1.76 Å. One Hf lies 0.37 Å from a 4-fold site of Si, with 5 N at 2.01 to 2.72 Å. A 4-fold site of Si is empty, 1.61 Å from the P and 2.68 Å from the Hf. Those two atoms are 3.39 Å apart.", "relaxation_energy_eV": {"HSE06": 1.39, "DD-r²SCAN": 1.47, "HISS": 1.55, "r²SCAN": 1.3}, "phonon_energy_meV": {"HSE06": 45, "DD-r²SCAN": 49, "HISS": 49, "r²SCAN": 43}, "Huang_Rhys_factor": {"HSE06": 28.0, "DD-r²SCAN": 28.0, "HISS": 29.0, "r²SCAN": 27.0}}, {"charge": -3, "net_spin_μB": 0, "structure_in_HSE06": "One P lies between the sites, with 3 N at 1.61 to 1.78 Å. One Hf lies 0.40 Å from a 4-fold site of Si, with 5 N at 2.03 to 2.74 Å and 1 Si at 2.62 Å. A 4-fold site of Si is empty, 1.67 Å from the P and 2.67 Å from the Hf. Those two atoms are 3.43 Å apart.", "relaxation_energy_eV": {"HSE06": 1.15, "DD-r²SCAN": 1.21, "HISS": 1.25, "r²SCAN": 1.08}, "phonon_energy_meV": {"HSE06": 49, "DD-r²SCAN": 51, "HISS": 52, "r²SCAN": 47}, "Huang_Rhys_factor": {"HSE06": 21.0, "DD-r²SCAN": 21.0, "HISS": 22.0, "r²SCAN": 20.0}}], "electron_capture": {"reaction": "Hf_Si–P_Si(-2) + e⁻ → Hf_Si–P_Si(-3)", "centre": "repulsive", "energy_released_eV": {"HSE06": 0.59, "DD-r²SCAN": 1.09, "HISS": 0.77, "r²SCAN": 0.42}, "barrier_on_the_curves_eV": {"HSE06": 0.09, "DD-r²SCAN": 0.0, "HISS": 0.06}, "Marcus's_barrier_eV": {"HSE06": 0.09, "DD-r²SCAN": 0.01, "HISS": 0.07, "r²SCAN": 0.12}, "absorbed_light_that_frees_the_carrier_eV": {"HSE06": 1.98, "DD-r²SCAN": 2.56, "HISS": 2.32, "r²SCAN": 1.72}, "doubts_on_the_cross_section": "A point charge overstates the repulsion of so heavy or weakly screened a carrier.", "direct_multiphonon_cross_section_at_300_K_cm²": {"HSE06": 1.6e-20, "DD-r²SCAN": 2.3e-19, "HISS": 3.9e-20, "r²SCAN": 3.9e-21}, "its_range_among_the_hybrids_in_decades": 1.2, "in_HSE06": {"coupling_eV_per_u½Å": 0.056, "coupling_taken_at": "Hf_Si–P_Si(-3)", "Sommerfeld_factor_at_300_K": 1.1e-05, "coefficient_at_300_K_cm³_per_s": 2.2e-13, "cross_section_cm²": {"150 K": 2.8e-22, "450 K": 1.2e-19}, "its_activation_energy_near_300_K_eV": 0.14}}, "hole_capture": {"reaction": "Hf_Si–P_Si(-3) + h⁺ → Hf_Si–P_Si(-2)", "centre": "attractive", "energy_released_eV": {"HSE06": 5.17, "DD-r²SCAN": 5.87, "HISS": 5.85, "r²SCAN": 4.57}, "barrier_rests_on_an_extended_curve_in": "HSE06, DD-r²SCAN, HISS and r²SCAN", "barrier_on_the_curves_eV": {"HSE06": "over 2.5", "DD-r²SCAN": "over 2.5", "HISS": "over 2.5", "r²SCAN": "over 2.5"}, "Marcus's_barrier_eV": {"HSE06": "over 2.5", "DD-r²SCAN": "over 2.5", "HISS": "over 2.5", "r²SCAN": 2.41}, "emitted_light_eV": {"HSE06": 3.79, "DD-r²SCAN": 4.39, "HISS": 4.3, "r²SCAN": 3.27}, "its_width_at_0_K_eV": {"HSE06": 0.69, "DD-r²SCAN": 0.73, "HISS": 0.75, "r²SCAN": 0.66}, "doubts_on_the_cross_section": "In HSE06 the capture releases over three times its relaxation energy, where one vibration gives far too little, and other routes usually take over. An attractive centre often captures much faster through its hydrogen-like states.", "direct_multiphonon_cross_section_at_300_K_cm²": {"HSE06": "under 1e-24", "DD-r²SCAN": "under 1e-24", "HISS": "under 1e-24", "r²SCAN": "under 1e-24"}, "in_HSE06": {"coupling_eV_per_u½Å": 0.027, "coupling_taken_at": "Hf_Si–P_Si(-2)", "Sommerfeld_factor_at_300_K": 62.0}}, "agreement_between_methods": {"the_level_lies": {"in the gap's upper half": "HSE06, DD-r²SCAN, HISS and r²SCAN"}, "the_lower_barrier_on_the_curves_is": {"the electron's": "HSE06, DD-r²SCAN, HISS and r²SCAN"}, "the_electron's_capture_is": {"not inverted": "HSE06, DD-r²SCAN, HISS and r²SCAN"}, "the_hole's_capture_is": {"inverted": "HSE06, DD-r²SCAN, HISS and r²SCAN"}, "range_of_λ_among_the_hybrids_as_percent_of_its_mean": 10}, "atoms_in_HSE06": {"orbital_that_takes_the_carrier": "By Löwdin's projections at x = 0.5 and one k-point, which can make like atoms differ, it has 37% on Hf1 (mostly d), 19% on Si2 (mostly p) and 7% on Si3 (mostly p), and 3% on the half of the atoms that is furthest from the defect.", "bonds_and_near_distances_that_change_most_Å_from_-2_to_-3": ["Si2–N8 1.815 → 2.002", "Si3–N11 1.769 → 1.867", "Si2–N10 1.747 → 1.788", "N7–Hf1 2.096 → 2.127", "Si4–N9 1.710 → 1.678", "N8–Si1 1.734 → 1.705"], "columns": "atom | place at x = 0, in Å from the defect's middle | move to x = 1, in Å | moments at x = 0 and 1, in μB | Bader charges likewise", "nearest_atoms": ["P1 | 0.87 0.68 -1.05 | 0.03 0.06 -0.04 | 0.03 0.00 | 2.11 2.09", "Hf1 | -0.41 -0.48 1.86 | 0.04 -0.02 -0.02 | 0.37 0.00 | 2.24 2.24", "N1 | 0.78 -0.30 0.25 | 0.08 0.19 0.03 | 0.05 0.00 | -2.26 -2.19", "N2 | -0.59 1.61 -0.86 | 0.00 0.03 -0.01 | 0.00 0.00 | -2.31 -2.31", "N3 | 0.57 -0.51 -2.32 | -0.02 -0.01 0.03 | 0.00 0.00 | -2.29 -2.29", "N4 | -2.10 -0.93 -0.66 | 0.01 0.00 0.00 | 0.00 0.00 | -2.30 -2.31", "N5 | -2.35 -1.01 2.19 | 0.01 -0.01 0.00 | 0.01 0.00 | -2.26 -2.28", "N6 | 0.45 -0.69 3.72 | -0.04 0.04 0.02 | 0.03 0.00 | -2.28 -2.27", "N7 | -0.64 1.59 2.07 | -0.02 0.00 0.01 | 0.01 0.00 | -2.25 -2.27", "Si1 | 2.06 -1.41 -2.29 | 0.00 0.00 0.04 | 0.00 0.00 | 3.18 3.18", "N8 | 2.96 -1.03 -0.86 | -0.03 -0.01 0.02 | 0.01 0.00 | -2.37 -2.34", "Si2 | 2.03 -1.36 0.66 | -0.14 0.01 0.18 | 0.16 0.00 | 3.06 2.35", "Si3 | 1.98 -1.37 3.54 | -0.08 0.01 -0.14 | 0.07 0.00 | 3.18 3.07", "N9 | 2.88 -0.91 2.12 | 0.12 -0.03 0.01 | 0.05 0.00 | -2.44 -2.44", "N10 | 1.77 -3.09 0.62 | 0.01 -0.03 -0.03 | 0.03 0.00 | -2.41 -2.40", "N11 | 2.82 -0.89 5.02 | -0.04 0.00 -0.05 | 0.00 0.00 | -2.39 -2.38", "Si4 | 4.22 0.16 2.10 | 0.05 0.00 0.00 | 0.01 0.00 | 3.18 3.19"]}, "curves_in_HSE06": {"columns": "x | Q in u½Å | the cell's energy in eV above its own minimum, of Hf_Si–P_Si(-2) | of Hf_Si–P_Si(-3). Brackets mark a point that the curve leaves out, as one charge's electrons are changing their state there or before it, and a dash one that wasn't obtained.", "points": ["-1.48 | -3.13 | 2.615 | –", "-1.12 | -2.36 | 1.427 | (3.174)", "-0.75 | -1.58 | 0.610 | 2.310", "-0.36 | -0.75 | 0.135 | 1.545", "0.00 | 0.00 | 0.000 | 0.940", "0.25 | 0.53 | 0.069 | 0.573", "0.50 | 1.05 | 0.281 | 0.276", "0.75 | 1.58 | 0.648 | 0.074", "1.00 | 2.11 | 1.183 | 0.000", "1.35 | 2.85 | 2.225 | 0.172", "1.64 | 3.47 | 3.350 | 0.625", "1.94 | 4.09 | (4.578) | 1.423", "2.23 | 4.71 | – | 2.622"]}, "host_crystal": {"primitive_cell_Å": ["0.0000 0.0000 -2.9061", "3.8027 -6.5865 0.0000", "-7.6055 0.0000 0.0000"], "supercell_matrix": [[0, 2, 1], [0, 1, -1], [-4, -1, 0]], "nearest_image_Å": 13.2, "means_over_directions_in_r²SCAN": {"optical_permittivity": 4.02, "static_permittivity": 7.75, "mean_longitudinal_optical_phonon_meV": 130}, "masses_of_one_band_and_valley_in_HSE06": {"electron": {"density_of_states": 0.71, "harmonic_mean": 0.47}, "hole": {"density_of_states": 1.0, "harmonic_mean": 0.96}}}, "notes_on_the_results": {"notes_with_values_in_HSE06_unless_they_name_another_method": ["In Hf_Si–P_Si(-2), P has left its site.", "Hf_Si–P_Si(-2) is never the lowest charge (a negative U), by at least 0.27 eV: -1 and -3 are equal at 4.66 eV from the valence band's edge.", "This Hf_Si–P_Si(-3) lies 0.79 eV above the lowest that was found at that charge, and so is metastable. The level between the two charges' lowest states is at 4.38 eV from the valence band's edge.", "In Hf_Si–P_Si(-3), P has left its site."]}, "run_times": ["HSE06 relaxation and search for lower electronic states in our DFT code, 4 runs (168 atoms): 22 to 33 s each on one H100.", "HSE06 in our DFT code: both charges' relaxations, the points of both curves, and the searches for lower electronic states (168 atoms): 159 s on one H100.", "HSE06 relaxation of the perfect supercell, and band edges in the primitive cell, in our DFT code (168 atoms): 27 s on one H200.", "HSE06 electron–phonon couplings with the band edges in our DFT code (168 atoms): 98 s on one H100.", "DD-r²SCAN in our DFT code: both charges' relaxations, the points of both curves, and the searches for lower electronic states (168 atoms): 241 s on one H100.", "DD-r²SCAN relaxation of the perfect supercell, and band edges in the primitive cell, in our DFT code (168 atoms): 17 s on one H200.", "HISS in our DFT code: both charges' relaxations, the points of both curves, and the searches for lower electronic states (168 atoms): 289 s on one H100.", "HISS relaxation of the perfect supercell, and band edges in the primitive cell, in our DFT code (168 atoms): 37 s on one H200.", "r²SCAN in our DFT code: both charges' relaxations, the points of both curves, and the searches for lower electronic states (168 atoms): 703 s on 32 vCPUs (AMD EPYC 9755).", "r²SCAN relaxation of the perfect supercell, and band edges in the primitive cell, in our DFT code (168 atoms): 12 s on 32 vCPUs (AMD EPYC)."]}